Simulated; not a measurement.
{"formula": "BaGd2PtO5", "space_group": "P4/mbm", "property": "band gap", "method": {"name": "HSE06, without phonons or spin–orbit coupling, but for the values that name the coupling", "program": "dft", "known_error": "We have no test on such crystals, and in our tests on nine compounds of Pd, Pt or Ir without moments, none an oxide, fluoride or chloride, HSE06 missed the measured gap by 0.3 eV on average, either way."}, "notes": ["That is with the moments along c, and is only an estimate, since a magnet's band edges may be other states in the two methods.", "The remaining notes are on the crystal's structure and ground state.", "r²SCAN can choose the wrong magnetic order, or give one to a crystal that really has none."], "structure": {"cell": {"a": 6.626, "c": 5.904}, "sites": [["Ba", "2a", 0, 0, 0], ["Gd", "4h", 0.1743, 0.6743, 0.5], ["Pt", "2d", 0, 0.5, 0], ["O", "2b", 0, 0, 0.5], ["O", "8k", 0.3598, 0.8598, 0.2574]], "relaxed_in": "r²SCAN", "starting_structure": "a measured one from the Crystallography Open Database"}, "values": {"band_gap_eV": 3.96, "gap_type": "indirect", "valence_top_at": "Z", "conduction_bottom_at": "M", "least_direct_gap_eV": 4.04, "least_direct_gap_at": "M", "band_gap_with_spin_orbit_eV": 3.77}, "ground_state": {"method": "r²SCAN", "program": "dft", "energy_above_hull_meV_per_atom": 0, "band_gap_eV": 2.93, "band_gap_with_spin_orbit_eV": 2.74, "magnetic_order": "antiferromagnetic"}, "notes_on_the_results": {"notes": ["The gap with spin–orbit coupling is HSE06's, less the 0.19 eV that the coupling takes from the gap in r²SCAN on this structure."]}, "run_times": {"this_property": ["HSE06 single point with band energies (18 atoms, 36 k-points, bands at 6 k-points, spin-polarised): 7.2 min on 16 vCPUs (AMD EPYC)."]}}